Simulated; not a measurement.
{"formula": "CaAu2Zn10", "space_group": "Fmmm", "property": "relaxed structure and formation energy", "method": {"name": "r²SCAN", "program": "dft", "known_error": "On alloys and other crystals with few anions or none in our tests, it missed measured formation enthalpies by 0.05 eV per atom and volumes by 1.5% on average. Its competing phases and elements may have used any of our builds. Put on one zero, their energies agreed within 0.13 meV per atom in nine of ten, but about one magnetic run in fifty ended in another state."}, "notes": ["A learned potential took the relaxation's first steps, and DFT finished it. No distortion of lower symmetry was looked for, except any that an order of spins or orbitals brings, so the crystal may be unstable against one.", "The values with spin–orbit coupling rest on a further run, with no atom moved. All the others leave it out.", "The hull is built from a list of measured and predicted phases of these elements, in the same method. Most of those were relaxed by a learned potential and then loosely by DFT, which in a few left the potential's cell as it was.", "In our tests the cohesive energies of 22 transition metals missed by 0.4 eV per atom on average, and a compound carries its elements' errors in proportion.", "The states at the Fermi level are averaged over about 0.1 eV.", "A label such as Zn1 counts that element's sites, in the structure's order.", "The formation energy is relative to fcc Ca, fcc Au and hcp Zn.", "Our list of phases has no other structure of this formula, so none was compared."], "structure": {"cell": {"a": 5.391, "b": 12.349, "c": 12.698}, "sites": [["Ca", "4a", 0, 0, 0], ["Au", "8e", 0.25, 0.25, 0], ["Zn", "8d", 0.25, 0, 0.25], ["Zn", "16m", 0, 0.108, 0.385], ["Zn", "16m", 0, 0.1771, 0.1793]], "relaxed_in": "r²SCAN", "before_relaxation": {"source": "a calculated one from the Alexandria database", "space_group": "Fmmm", "cell": {"a": 5.513, "b": 12.453, "c": 12.864}, "sites": [["Ca", "4a", 0, 0, 0], ["Au", "8e", 0.25, 0.25, 0], ["Zn", "8d", 0.25, 0, 0.25], ["Zn", "16m", 0, 0.1069, 0.3862], ["Zn", "16m", 0, 0.1765, 0.1789]]}}, "values": {"formation_energy_eV_per_atom": -0.191, "energy_above_hull_meV_per_atom": 78, "cohesive_energy_eV_per_atom": 2.01, "band_gap_eV": 0.0, "states_at_fermi_level_per_eV_per_atom": 0.33, "unenhanced_sommerfeld_coefficient_mJ_per_K2_per_mol_of_atoms": 0.77, "density_g_per_cm3": 8.55, "volume_Å3_per_atom": 16.26, "magnetic_order": "none", "formation_energy_with_spin_orbit_eV_per_atom": -0.199, "band_gap_with_spin_orbit_eV": 0.0, "states_at_fermi_level_with_spin_orbit_per_eV_per_atom": 0.32, "dimensions_of_bonding": 3, "is_polar": false, "nearest_neighbours_Å": {"Zn–Zn": 2.54, "Au–Zn": 2.65, "Ca–Zn": 3.16}, "neighbours": {"Ca": "16 Zn (4 at 3.16, 8 at 3.34 and 4 at 3.45 Å) and 4 Au at 3.37 Å", "Au": "8 Zn (4 at 2.65 and 4 at 2.79 Å), 2 Au at 2.70 Å and 2 Ca at 3.37 Å [icosahedron]", "Zn1": "10 Zn (4 at 2.56, 2 at 2.70 and 4 at 2.72 Å) and 2 Ca at 3.45 Å [icosahedron]", "Zn2": "8 Zn at 2.56 to 2.94 Å, 2 Au at 2.65 Å and 2 Ca at 3.34 Å [distorted icosahedron]", "Zn3": "11 Zn at 2.54 to 3.24 Å, 2 Au at 2.79 Å and 1 Ca at 3.16 Å"}, "lowest_mixture_of_other_formulas": [{"formula": "Ca4Zn51", "space_group": "R-3", "share_of_atoms": 0.43, "formation_energy_eV_per_atom": -0.196, "structure_is_from": "the Materials Project"}, {"formula": "CaAu2Zn4", "space_group": "P4_2/mnm", "share_of_atoms": 0.319, "formation_energy_eV_per_atom": -0.439, "structure_is_from": "Alexandria"}, {"formula": "AuZn3", "space_group": "Pm-3n", "share_of_atoms": 0.25, "formation_energy_eV_per_atom": -0.18, "structure_is_from": "the Materials Project"}], "energy_above_that_mixture_meV_per_atom": 78}, "notes_on_the_results": {"notes": ["No lower state came from starting with parallel spins."]}, "run_times": {"relaxation_and_ground_state": ["The learned potential PET-MAD, first guess at the structure, which DFT may not use (13 atoms): 9 s on 4 vCPUs (Intel Xeon).", "r²SCAN single point, 4 runs (13 atoms): from 9 s (45 k-points, spin-polarised) to 19 s (160 k-points, spin-polarised, light settings) on 4 vCPUs (AMD EPYC), summing to 55 s.", "r²SCAN single point (13 atoms, 500 k-points): 9 s on 16 vCPUs (Intel Xeon).", "r²SCAN relaxation, 2 runs (13 atoms): 12 s (180 k-points, 5 steps) and 23 s (500 k-points, 4 steps) on 16 vCPUs (Intel Xeon).", "r²SCAN single point with band energies (13 atoms, 256 k-points, bands at 223 k-points): 24 s on 16 vCPUs (Intel Xeon).", "r²SCAN single point with density of states (13 atoms, 162 k-points, 1,296-point k-mesh for the density of states): 21 s on 16 vCPUs (Intel Xeon).", "r²SCAN+SOC single point with density of states (13 atoms, 162 k-points, 1,296-point k-mesh for the density of states): 72 s on 16 vCPUs (Intel Xeon).", "Together these used 47 vCPU-minutes."]}}